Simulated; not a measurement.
{"series": "In on the Si site of amorphous SiO₂ in a stack of amorphous SiO₂ on amorphous InGaZnO₄ (model 2), by its depth at interface 1, amorphous InGaZnO₄ under amorphous SiO₂", "what_changes": "its depth, and with it the local bonds and strain, and the potential of any built-in field, which in a glass is an accident of this small cell", "about": "These values are gathered from the members' own records, and the series may have further members that aren't given here. A pair of members is compared in the methods that have both. The methods disagree on it if two put it in opposite orders, each by more than any stated margin, and it's otherwise too close to tell if one is within that margin. Signs are counted likewise. A percentage is null where the mean size is within the margin. Agreement between methods doesn't show that they're right.", "quantities": [{"quantity": "the level +1/0, in eV over the valence edge of amorphous InGaZnO₄", "methods_and_checks": ["Plane-wave PAW DFT, with waves that fade out about a cutoff of 510 eV and end at 561, the one k-point (¼, ¼, ¼) and 0.01 eV of Gaussian smearing. The meta-GGA r²SCAN and the screened hybrid HSE06 each relaxed all the atoms, at a fixed lattice. Each cell is a periodic stack of 200 to 350 atoms or so, and a charge's images are corrected for in a model of layered dielectrics. Each charge has the lowest form that a search found near that site with the charge kept at the defect. Where a level lies outside the stack's gap, one of its charges is only metastable, and may lie several eV over a form that gives its carrier to the bands. A layer's band edges are calculated apart, in the same functional on a k-mesh, and lined up by the potential at its inner atoms. They are the bulk material's, and lack a thin layer's confinement, though a monolayer's are those of the lone sheet. A crystal's have r²SCAN's shift from spin–orbit coupling, which nothing else has, and a glass's lie in the tails of its bands. Against 10 measured levels of dangling bonds at Si and SiC under SiO₂, HSE06 was 0.58 eV off on average (28% of the gap). That failed our check, as it did no better between like cases than predicting no change. On Si its +1/0 levels were on average 0.31 eV too low (28%), and its 0/−1 levels 0.13 eV too high (12%). On SiC those of a C adatom over a second-layer C, which may not be the measured centre, were 2.01 eV too high (62%). Against 46 measured levels of main-group defects in bulk crystals, placed in the middle of such stacks' channels, HSE06 gave a value for 43, and was 0.13 eV off on average (7% of the gap). That missed our marks, but beat predicting no change between like cases. Against 24 measured levels of transition metals placed likewise, HSE06 was 0.18 eV off on average (13% of the gap). That passed our check. Against 9 measured levels in insulators, which are less surely assigned, HSE06 gave a value for 7, and was 0.54 eV off on average (8% of the insulator's calculated gap), mostly too low. That missed our marks, but beat predicting no change between like cases. Against 36 measured valence offsets at insulators, HSE06 was 0.73 eV off on average (36% of their size), mostly too low. That missed our marks, but beat predicting no change between like cases. HSE06's isotropic hyperfine couplings were a median of 22% from 9 measured ones. That missed our marks, but beat predicting no change between like cases."], "members": [{"member": "0.3 Å into the amorphous SiO₂ from interface 1, amorphous InGaZnO₄ under amorphous SiO₂ (at Si157, which was bonded to four O)", "note": "In HSE06 these atoms have left their sites in the clean stack, by up to 1.6 Å: in charge +1, O76. The energies and levels of such a charge include that rearrangement. In HSE06's charge +1 the stack's own anions have bonded to each other (O76–O233), which takes two holes. A level that makes such a bond may be the stack's own, and the search reaches it beside only some defects. In HSE06's charge +1 the atoms that have moved or rebonded reach nearly or right across the cell, so that form may need its own periodic images. ", "HSE06": 0.49, "HISS": 0.96, "TASK": -0.93}, {"member": "3.0 Å into the amorphous SiO₂ from interface 1, amorphous InGaZnO₄ under amorphous SiO₂ (at Si156, which was bonded to four O)", "note": "In HSE06 these two charges are never the lowest together. In HSE06's charge +1 the stack's own anions have bonded to each other (O90–O177), which takes two holes. A level that makes such a bond may be the stack's own, and the search reaches it beside only some defects. ", "HSE06": 0.99, "HISS": 1.44, "TASK": -0.14}, {"member": "5.7 Å into the amorphous SiO₂ from interface 1, amorphous InGaZnO₄ under amorphous SiO₂ (at Si152, which was bonded to four O)", "note": "In HSE06's charge +1 the stack's own anions have bonded to each other (O132–O213), which takes two holes. A level that makes such a bond may be the stack's own, and the search reaches it beside only some defects.", "HSE06": 0.12, "HISS": 0.36, "TASK": -1.0}], "agreement": {"margin": 0.05, "HISS against HSE06": {"on_each_member's_sign": {"agree": 3, "disagree": 0}, "on_each_pair's_order": {"agree": 3, "disagree": 0}, "mean_difference": 0.387, "mean_absolute_difference_as_percent_of_the_mean_size": 72.5, "mean_absolute_difference_in_changes_between_members_as_percent_of_their_mean_size": 26.4}, "TASK against HSE06": {"on_each_member's_sign": {"agree": 0, "disagree": 3}, "on_each_pair's_order": {"agree": 3, "disagree": 0}, "mean_difference": -1.22, "mean_absolute_difference_as_percent_of_the_mean_size": 229.4, "mean_absolute_difference_in_changes_between_members_as_percent_of_their_mean_size": 34.5}}}, {"quantity": "the level 0/−1, in eV over the valence edge of amorphous InGaZnO₄", "methods_and_checks": ["Plane-wave PAW DFT, with waves that fade out about a cutoff of 510 eV and end at 561, the one k-point (¼, ¼, ¼) and 0.01 eV of Gaussian smearing. The meta-GGA r²SCAN and the screened hybrid HSE06 each relaxed all the atoms, at a fixed lattice. Each cell is a periodic stack of 200 to 350 atoms or so, and a charge's images are corrected for in a model of layered dielectrics. Each charge has the lowest form that a search found near that site with the charge kept at the defect. Where a level lies outside the stack's gap, one of its charges is only metastable, and may lie several eV over a form that gives its carrier to the bands. A layer's band edges are calculated apart, in the same functional on a k-mesh, and lined up by the potential at its inner atoms. They are the bulk material's, and lack a thin layer's confinement, though a monolayer's are those of the lone sheet. A crystal's have r²SCAN's shift from spin–orbit coupling, which nothing else has, and a glass's lie in the tails of its bands. Against 10 measured levels of dangling bonds at Si and SiC under SiO₂, HSE06 was 0.58 eV off on average (28% of the gap). That failed our check, as it did no better between like cases than predicting no change. On Si its +1/0 levels were on average 0.31 eV too low (28%), and its 0/−1 levels 0.13 eV too high (12%). On SiC those of a C adatom over a second-layer C, which may not be the measured centre, were 2.01 eV too high (62%). Against 46 measured levels of main-group defects in bulk crystals, placed in the middle of such stacks' channels, HSE06 gave a value for 43, and was 0.13 eV off on average (7% of the gap). That missed our marks, but beat predicting no change between like cases. Against 24 measured levels of transition metals placed likewise, HSE06 was 0.18 eV off on average (13% of the gap). That passed our check. Against 9 measured levels in insulators, which are less surely assigned, HSE06 gave a value for 7, and was 0.54 eV off on average (8% of the insulator's calculated gap), mostly too low. That missed our marks, but beat predicting no change between like cases. Against 36 measured valence offsets at insulators, HSE06 was 0.73 eV off on average (36% of their size), mostly too low. That missed our marks, but beat predicting no change between like cases. HSE06's isotropic hyperfine couplings were a median of 22% from 9 measured ones. That missed our marks, but beat predicting no change between like cases."], "members": [{"member": "0.3 Å into the amorphous SiO₂ from interface 1, amorphous InGaZnO₄ under amorphous SiO₂ (at Si157, which was bonded to four O)", "note": "In HSE06 these atoms have left their sites in the clean stack, by up to 1.6 Å: in charge +1, O76. The energies and levels of such a charge include that rearrangement. In HSE06's charge +1 the stack's own anions have bonded to each other (O76–O233), which takes two holes. A level that makes such a bond may be the stack's own, and the search reaches it beside only some defects. In HSE06's charge +1 the atoms that have moved or rebonded reach nearly or right across the cell, so that form may need its own periodic images. ", "HSE06": 0.78, "HISS": 1.22, "TASK": -0.14}, {"member": "3.0 Å into the amorphous SiO₂ from interface 1, amorphous InGaZnO₄ under amorphous SiO₂ (at Si156, which was bonded to four O)", "note": "In HSE06 these two charges are never the lowest together. In HSE06's charge +1 the stack's own anions have bonded to each other (O90–O177), which takes two holes. A level that makes such a bond may be the stack's own, and the search reaches it beside only some defects. ", "HSE06": 0.86, "HISS": 1.28, "TASK": -0.06}, {"member": "5.7 Å into the amorphous SiO₂ from interface 1, amorphous InGaZnO₄ under amorphous SiO₂ (at Si152, which was bonded to four O)", "note": "In HSE06's charge +1 the stack's own anions have bonded to each other (O132–O213), which takes two holes. A level that makes such a bond may be the stack's own, and the search reaches it beside only some defects.", "HSE06": 0.46, "HISS": 0.9, "TASK": -0.34}], "agreement": {"margin": 0.05, "HISS against HSE06": {"on_each_member's_sign": {"agree": 3, "disagree": 0}, "on_each_pair's_order": {"agree": 3, "disagree": 0}, "mean_difference": 0.433, "mean_absolute_difference_as_percent_of_the_mean_size": 61.9, "mean_absolute_difference_in_changes_between_members_as_percent_of_their_mean_size": 5.0}, "TASK against HSE06": {"on_each_member's_sign": {"agree": 0, "disagree": 3}, "on_each_pair's_order": {"agree": 3, "disagree": 0}, "mean_difference": -0.88, "mean_absolute_difference_as_percent_of_the_mean_size": 125.7, "mean_absolute_difference_in_changes_between_members_as_percent_of_their_mean_size": 30.0}}}, {"quantity": "the formation energy of charge +1, in eV, with atoms exchanged with their elements and the Fermi level at the valence edge of amorphous InGaZnO₄", "methods_and_checks": ["Plane-wave PAW DFT, with waves that fade out about a cutoff of 510 eV and end at 561, the one k-point (¼, ¼, ¼) and 0.01 eV of Gaussian smearing. The meta-GGA r²SCAN and the screened hybrid HSE06 each relaxed all the atoms, at a fixed lattice. Each cell is a periodic stack of 200 to 350 atoms or so, and a charge's images are corrected for in a model of layered dielectrics. Each charge has the lowest form that a search found near that site with the charge kept at the defect. Where a level lies outside the stack's gap, one of its charges is only metastable, and may lie several eV over a form that gives its carrier to the bands. A layer's band edges are calculated apart, in the same functional on a k-mesh, and lined up by the potential at its inner atoms. They are the bulk material's, and lack a thin layer's confinement, though a monolayer's are those of the lone sheet. A crystal's have r²SCAN's shift from spin–orbit coupling, which nothing else has, and a glass's lie in the tails of its bands. Against 10 measured levels of dangling bonds at Si and SiC under SiO₂, HSE06 was 0.58 eV off on average (28% of the gap). That failed our check, as it did no better between like cases than predicting no change. On Si its +1/0 levels were on average 0.31 eV too low (28%), and its 0/−1 levels 0.13 eV too high (12%). On SiC those of a C adatom over a second-layer C, which may not be the measured centre, were 2.01 eV too high (62%). Against 46 measured levels of main-group defects in bulk crystals, placed in the middle of such stacks' channels, HSE06 gave a value for 43, and was 0.13 eV off on average (7% of the gap). That missed our marks, but beat predicting no change between like cases. Against 24 measured levels of transition metals placed likewise, HSE06 was 0.18 eV off on average (13% of the gap). That passed our check. Against 9 measured levels in insulators, which are less surely assigned, HSE06 gave a value for 7, and was 0.54 eV off on average (8% of the insulator's calculated gap), mostly too low. That missed our marks, but beat predicting no change between like cases. Against 36 measured valence offsets at insulators, HSE06 was 0.73 eV off on average (36% of their size), mostly too low. That missed our marks, but beat predicting no change between like cases. HSE06's isotropic hyperfine couplings were a median of 22% from 9 measured ones. That missed our marks, but beat predicting no change between like cases."], "members": [{"member": "0.3 Å into the amorphous SiO₂ from interface 1, amorphous InGaZnO₄ under amorphous SiO₂ (at Si157, which was bonded to four O)", "note": "In HSE06 these atoms have left their sites in the clean stack, by up to 1.6 Å: in charge +1, O76. The energies and levels of such a charge include that rearrangement. In HSE06's charge +1 the stack's own anions have bonded to each other (O76–O233), which takes two holes. A level that makes such a bond may be the stack's own, and the search reaches it beside only some defects. In HSE06's charge +1 the atoms that have moved or rebonded reach nearly or right across the cell, so that form may need its own periodic images. ", "HSE06": 5.99, "HISS": 5.81, "r²SCAN": 6.67}, {"member": "3.0 Å into the amorphous SiO₂ from interface 1, amorphous InGaZnO₄ under amorphous SiO₂ (at Si156, which was bonded to four O)", "note": "In HSE06's charge +1 the stack's own anions have bonded to each other (O90–O177), which takes two holes. A level that makes such a bond may be the stack's own, and the search reaches it beside only some defects. ", "HSE06": 6.62, "HISS": 6.58}, {"member": "5.7 Å into the amorphous SiO₂ from interface 1, amorphous InGaZnO₄ under amorphous SiO₂ (at Si152, which was bonded to four O)", "note": "In HSE06's charge +1 the stack's own anions have bonded to each other (O132–O213), which takes two holes. A level that makes such a bond may be the stack's own, and the search reaches it beside only some defects.", "HSE06": 7.13, "HISS": 7.14, "r²SCAN": 7.87}], "agreement": {"margin": 0.05, "all methods": {"on_each_member's_sign": {"agree": 3, "disagree": 0}, "on_each_pair's_order": {"agree": 3, "disagree": 0}}, "HISS against HSE06": {"on_each_member's_sign": {"agree": 3, "disagree": 0}, "on_each_pair's_order": {"agree": 3, "disagree": 0}, "mean_difference": -0.07, "mean_absolute_difference_as_percent_of_the_mean_size": 1.2, "mean_absolute_difference_in_changes_between_members_as_percent_of_their_mean_size": 16.7}, "r²SCAN against HSE06": {"on_each_member's_sign": {"agree": 2, "disagree": 0}, "on_each_pair's_order": {"agree": 1, "disagree": 0}, "mean_difference": 0.71, "mean_absolute_difference_as_percent_of_the_mean_size": 10.8, "mean_absolute_difference_in_changes_between_members_as_percent_of_their_mean_size": 5.3}}}, {"quantity": "the formation energy of charge 0, in eV, with atoms exchanged with their elements", "methods_and_checks": ["Plane-wave PAW DFT, with waves that fade out about a cutoff of 510 eV and end at 561, the one k-point (¼, ¼, ¼) and 0.01 eV of Gaussian smearing. The meta-GGA r²SCAN and the screened hybrid HSE06 each relaxed all the atoms, at a fixed lattice. Each cell is a periodic stack of 200 to 350 atoms or so, and a charge's images are corrected for in a model of layered dielectrics. Each charge has the lowest form that a search found near that site with the charge kept at the defect. Where a level lies outside the stack's gap, one of its charges is only metastable, and may lie several eV over a form that gives its carrier to the bands. A layer's band edges are calculated apart, in the same functional on a k-mesh, and lined up by the potential at its inner atoms. They are the bulk material's, and lack a thin layer's confinement, though a monolayer's are those of the lone sheet. A crystal's have r²SCAN's shift from spin–orbit coupling, which nothing else has, and a glass's lie in the tails of its bands. Against 10 measured levels of dangling bonds at Si and SiC under SiO₂, HSE06 was 0.58 eV off on average (28% of the gap). That failed our check, as it did no better between like cases than predicting no change. On Si its +1/0 levels were on average 0.31 eV too low (28%), and its 0/−1 levels 0.13 eV too high (12%). On SiC those of a C adatom over a second-layer C, which may not be the measured centre, were 2.01 eV too high (62%). Against 46 measured levels of main-group defects in bulk crystals, placed in the middle of such stacks' channels, HSE06 gave a value for 43, and was 0.13 eV off on average (7% of the gap). That missed our marks, but beat predicting no change between like cases. Against 24 measured levels of transition metals placed likewise, HSE06 was 0.18 eV off on average (13% of the gap). That passed our check. Against 9 measured levels in insulators, which are less surely assigned, HSE06 gave a value for 7, and was 0.54 eV off on average (8% of the insulator's calculated gap), mostly too low. That missed our marks, but beat predicting no change between like cases. Against 36 measured valence offsets at insulators, HSE06 was 0.73 eV off on average (36% of their size), mostly too low. That missed our marks, but beat predicting no change between like cases. HSE06's isotropic hyperfine couplings were a median of 22% from 9 measured ones. That missed our marks, but beat predicting no change between like cases."], "members": [{"member": "0.3 Å into the amorphous SiO₂ from interface 1, amorphous InGaZnO₄ under amorphous SiO₂ (at Si157, which was bonded to four O)", "note": "In HSE06 these atoms have left their sites in the clean stack, by up to 1.6 Å: in charge +1, O76. The energies and levels of such a charge include that rearrangement. In HSE06's charge +1 the stack's own anions have bonded to each other (O76–O233), which takes two holes. A level that makes such a bond may be the stack's own, and the search reaches it beside only some defects. In HSE06's charge +1 the atoms that have moved or rebonded reach nearly or right across the cell, so that form may need its own periodic images. ", "HSE06": 6.48, "HISS": 6.77}, {"member": "3.0 Å into the amorphous SiO₂ from interface 1, amorphous InGaZnO₄ under amorphous SiO₂ (at Si156, which was bonded to four O)", "note": "In HSE06's charge +1 the stack's own anions have bonded to each other (O90–O177), which takes two holes. A level that makes such a bond may be the stack's own, and the search reaches it beside only some defects. ", "HSE06": 7.62, "HISS": 8.02}, {"member": "5.7 Å into the amorphous SiO₂ from interface 1, amorphous InGaZnO₄ under amorphous SiO₂ (at Si152, which was bonded to four O)", "note": "In HSE06's charge +1 the stack's own anions have bonded to each other (O132–O213), which takes two holes. A level that makes such a bond may be the stack's own, and the search reaches it beside only some defects.", "HSE06": 7.25, "HISS": 7.5}], "agreement": {"margin": 0.05, "HISS against HSE06": {"on_each_member's_sign": {"agree": 3, "disagree": 0}, "on_each_pair's_order": {"agree": 3, "disagree": 0}, "mean_difference": 0.313, "mean_absolute_difference_as_percent_of_the_mean_size": 4.4, "mean_absolute_difference_in_changes_between_members_as_percent_of_their_mean_size": 13.2}}}, {"quantity": "the formation energy of charge −1, in eV, with atoms exchanged with their elements and the Fermi level at the valence edge of amorphous InGaZnO₄", "methods_and_checks": ["Plane-wave PAW DFT, with waves that fade out about a cutoff of 510 eV and end at 561, the one k-point (¼, ¼, ¼) and 0.01 eV of Gaussian smearing. The meta-GGA r²SCAN and the screened hybrid HSE06 each relaxed all the atoms, at a fixed lattice. Each cell is a periodic stack of 200 to 350 atoms or so, and a charge's images are corrected for in a model of layered dielectrics. Each charge has the lowest form that a search found near that site with the charge kept at the defect. Where a level lies outside the stack's gap, one of its charges is only metastable, and may lie several eV over a form that gives its carrier to the bands. A layer's band edges are calculated apart, in the same functional on a k-mesh, and lined up by the potential at its inner atoms. They are the bulk material's, and lack a thin layer's confinement, though a monolayer's are those of the lone sheet. A crystal's have r²SCAN's shift from spin–orbit coupling, which nothing else has, and a glass's lie in the tails of its bands. Against 10 measured levels of dangling bonds at Si and SiC under SiO₂, HSE06 was 0.58 eV off on average (28% of the gap). That failed our check, as it did no better between like cases than predicting no change. On Si its +1/0 levels were on average 0.31 eV too low (28%), and its 0/−1 levels 0.13 eV too high (12%). On SiC those of a C adatom over a second-layer C, which may not be the measured centre, were 2.01 eV too high (62%). Against 46 measured levels of main-group defects in bulk crystals, placed in the middle of such stacks' channels, HSE06 gave a value for 43, and was 0.13 eV off on average (7% of the gap). That missed our marks, but beat predicting no change between like cases. Against 24 measured levels of transition metals placed likewise, HSE06 was 0.18 eV off on average (13% of the gap). That passed our check. Against 9 measured levels in insulators, which are less surely assigned, HSE06 gave a value for 7, and was 0.54 eV off on average (8% of the insulator's calculated gap), mostly too low. That missed our marks, but beat predicting no change between like cases. Against 36 measured valence offsets at insulators, HSE06 was 0.73 eV off on average (36% of their size), mostly too low. That missed our marks, but beat predicting no change between like cases. HSE06's isotropic hyperfine couplings were a median of 22% from 9 measured ones. That missed our marks, but beat predicting no change between like cases."], "members": [{"member": "0.3 Å into the amorphous SiO₂ from interface 1, amorphous InGaZnO₄ under amorphous SiO₂ (at Si157, which was bonded to four O)", "note": "In HSE06 these atoms have left their sites in the clean stack, by up to 1.6 Å: in charge +1, O76. The energies and levels of such a charge include that rearrangement. In HSE06's charge +1 the stack's own anions have bonded to each other (O76–O233), which takes two holes. A level that makes such a bond may be the stack's own, and the search reaches it beside only some defects. In HSE06's charge +1 the atoms that have moved or rebonded reach nearly or right across the cell, so that form may need its own periodic images. ", "HSE06": 7.27, "HISS": 7.99, "r²SCAN": 6.1}, {"member": "1.6 Å into the amorphous SiO₂ from interface 1, amorphous InGaZnO₄ under amorphous SiO₂ (at Si174, which was bonded to four O)", "HSE06": 8.04, "HISS": 8.76, "r²SCAN": 7.04}, {"member": "3.0 Å into the amorphous SiO₂ from interface 1, amorphous InGaZnO₄ under amorphous SiO₂ (at Si156, which was bonded to four O)", "note": "In HSE06's charge +1 the stack's own anions have bonded to each other (O90–O177), which takes two holes. A level that makes such a bond may be the stack's own, and the search reaches it beside only some defects. ", "HSE06": 8.48, "HISS": 9.3, "r²SCAN": 7.34}, {"member": "5.7 Å into the amorphous SiO₂ from interface 1, amorphous InGaZnO₄ under amorphous SiO₂ (at Si152, which was bonded to four O)", "note": "In HSE06's charge +1 the stack's own anions have bonded to each other (O132–O213), which takes two holes. A level that makes such a bond may be the stack's own, and the search reaches it beside only some defects.", "HSE06": 7.71, "HISS": 8.4, "r²SCAN": 6.68}], "agreement": {"margin": 0.05, "all methods": {"on_each_member's_sign": {"agree": 4, "disagree": 0}, "on_each_pair's_order": {"agree": 6, "disagree": 0}}, "HISS against HSE06": {"on_each_member's_sign": {"agree": 4, "disagree": 0}, "on_each_pair's_order": {"agree": 6, "disagree": 0}, "mean_difference": 0.738, "mean_absolute_difference_as_percent_of_the_mean_size": 9.4, "mean_absolute_difference_in_changes_between_members_as_percent_of_their_mean_size": 9.8}, "r²SCAN against HSE06": {"on_each_member's_sign": {"agree": 4, "disagree": 0}, "on_each_pair's_order": {"agree": 6, "disagree": 0}, "mean_difference": -1.08, "mean_absolute_difference_as_percent_of_the_mean_size": 13.8, "mean_absolute_difference_in_changes_between_members_as_percent_of_their_mean_size": 15.7}}}]}